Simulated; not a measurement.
{"property": "capture of carriers at a defect's level", "host": "wurtzite GaN", "formula": "GaN", "space_group": "P6_3mc", "defect": "Ca on a site of Ga next to P on a site of N", "symbol": "Ca_Ga–P_N", "level": "(+2/+1)", "method": "Every value is calculated by DFT, and not measured, in our plane-wave PAW DFT code. Each is under its method's name: the screened hybrid HSE06; DD-r²SCAN, which is r²SCAN with a share of 1/ε∞ = 0.184 of unscreened exact exchange; the middle-range hybrid HISS; or plain r²SCAN, whose gap is too narrow. The cell has 156 sites, on r²SCAN's lattice, with one mean-value k-point and smooth cutoffs centred on 480 eV (HSE06 and HISS) and 510 eV (DD-r²SCAN and r²SCAN). Each charge's start came from a search of many sites, shapes and spins in r²SCAN and HSE06, on an earlier build. HSE06 relaxed those starts. To find two states that a downhill path joins, one charge's structure is then given the other charge and relaxed. Each method relaxed both states at those spins, and followed each along the line through the minima, with closed shells kept unpolarised. Lower electronic states were searched for at both minima's structures, and not at the other points. The points take a looser SCF tolerance than the default, which moved a test's energy by under 0.2 meV. Where the carrier leaves its orbital on the defect, the difference of the two curves is extended as a straight line. Levels have Kumagai and Oba's correction (Phys. Rev. B 89, 195205), and count from that method's own band edges. The ions beyond the cell are added, as a second vibration that a point charge displaces, to the relaxation energies, Huang–Rhys factors, light, barriers and cross-sections. Cross-sections follow Alkauskas, Yan and Van de Walle (Phys. Rev. B 90, 075202), on each method's anharmonic curves. All take HSE06's electron–phonon coupling with the bands within 26 meV of the edge, uncorrected for the cell's charge, and a point charge's Sommerfeld factor at HSE06's harmonic mean mass. That analysis is by our own code. There is no spin–orbit coupling, dispersion term, vibrational entropy or narrowing of the gap by vibrations.", "lab_check": {"result": "This kind missed most of the marks that were set before it was compared with measurements. Only its levels passed. The figures are HSE06's, mostly for Si, Ge and GaN, and no gate oxide or silicon nitride was checked.", "levels": "Passed in HSE06 and DD-r²SCAN, and missed in the other two. 55 of 57 were found, and missed by 0.13 eV on average (10% of the gap), and by up to 0.67. DD-r²SCAN's missed by 0.13, HISS's by 0.18 and r²SCAN's by 0.28. Differences within a host missed by 0.14 eV, which is 90% of their mean size, though those over 0.2 eV had the right sign in 93% of pairs. The only three in oxides (Ga₂O₃ and ZnO) were all about 0.4 eV too shallow (34 to 71% of their depth). HSE06's gaps of GaN and AlN are 8% too narrow, and the other hybrids' 5 to 16% too wide. Oxides' gaps may be further off.", "relaxation_energies": "Missed. 20 were too large by 0.17 eV on average (53% of the measured mean), as an offset and not a factor, and the other hybrids' were larger still. In GaN about 0.07 eV of that comes from how the measured ones are defined. Changes within a host were good to 28%, and those over 0.1 eV had the right sign in 96% of pairs. Ten phonon energies were 37% too low, largely as they leave out the ions beyond the cell.", "light": "Missed. All 16 energies were too low, by 0.45 eV on average (17%; DD-r²SCAN's missed by 12% and HISS's by 11%) and by up to 1.3 in ZnO, though changes over 0.2 eV within a host all had the right sign. Ten widths in GaN were within 11% on average, but their order was unreliable.", "cross_sections": "Missed badly. 30 of 44 got a value. The 16 that release under three times their relaxation energy were off by a median factor of 10, and by up to 10⁵. The other 14 were off by a median factor of about 6,000, and by up to 10¹⁰ or more, nearly all too low, as were all 7 at attractive centres.", "barriers": "Missed. The cross-sections' own had a value for only 11, which missed by 0.02 eV on average, or as much as their size. Of the 16 classical barriers on the curves, 8 were under 0.1 eV, and the rest were 0.12 to 2.3 eV. So a high barrier or a small cross-section here doesn't show that the real capture is slow."}, "known_error": "A random sample, of 69 levels of 25 defects, was repeated in HSE06 in a cell about twice as large, at one k-point. In gaps over 2 eV the levels moved by 0.3% of the gap on average, the relaxation energies by 1.5% of their mean and the barriers by 5% of theirs. In narrower gaps those were 1.3%, 7% and 27%, the last mostly in a few cases. Cross-sections typically moved under twofold, but at worst by over 10⁵ (in Ge). By the later, fuller set of those repeats, about one in nine distances between the minima, and one in seven Huang–Rhys factors, moved by 10% or more. Searching 26 crossings in all coordinates changed their barriers by about 20% of their mean, and lowered 5 by over 0.1 eV. In a small cell, VASP's HSE06 repeated 172 sums of the two relaxation energies to 0.3% of their mean in the wider gaps, and to 0.5% in the narrower. In one more it ended in another electronic state, and was 55% higher. A barrier that rests on an extended curve is rough. Searching 61 defects again, with three times the random moves, found a lower state at 7 of their 183 stable charges (4%).", "definitions": "Q is the mass-weighted distance along the straight line from the higher charge's minimum (x = 0) to the lower's (x = 1). A charge's relaxation energy is its energy at the other's structure above its own minimum. Its phonon energy is from the cell's curvature along Q about that minimum, and its Huang–Rhys factor counts the phonons in its relaxation. A barrier on the curves is the least classical energy at which the two states meet, with the carrier at its band's edge. Tunnelling or a crossing off the line can make a real activation energy far lower, and a repulsive centre's field adds to it. Marcus's is (released − λ)²/4λ, for the mean relaxation energy λ, where the two are within twofold. A capture is inverted if it releases more than the final charge's relaxation energy. Light's energies are vertical ones, between the level and that band's edge. They're given where they lie in the gap and both charges keep the carrier on the defect, and don't show that it glows. A width is at half height, for a Gaussian. It takes one vibration along the line for all those in the cell, and so is narrower than they would give wherever soft and stiff ones both take part. A cross-section is for direct capture by many phonons alone, into one final structure, and is the coefficient over √(3kT/m), with the density-of-states mass. It leaves out capture through excited or hydrogen-like states, other vibrations, Auger capture and light, so a real one can be far larger. The carrier is taken to be in its band, though many oxides trap holes by themselves. A host's atom between the sites, with an empty site beside it, has sometimes just swung aside by about 1 Å, with its bonds whole. A small v is a vacancy.", "notes_with_values_in_HSE06_unless_they_name_another_method": ["Some of these results are doubtful; see the notes after them."], "band_gap_eV": {"HSE06": 3.21, "DD-r²SCAN": 3.69, "HISS": 4.06, "r²SCAN": 2.36}, "level_above_valence_band_eV": {"HSE06": 0.06, "DD-r²SCAN": 0.29, "HISS": 0.32, "r²SCAN": -0.36}, "distance_between_the_minima_u½Å": {"HSE06": 2.21, "DD-r²SCAN": 2.19, "HISS": 2.15, "r²SCAN": 1.93}, "longest_move_of_an_atom_Å": {"HSE06": 0.18, "DD-r²SCAN": 0.18, "HISS": 0.16, "r²SCAN": 0.15}, "part_of_each_relaxation_energy_from_ions_beyond_the_cell_eV": 0.14, "states": [{"charge": 2, "net_spin_μB": 1, "structure_in_HSE06": "One Ca lies on a 4-fold site of Ga, with 3 N at 2.21 to 2.25 Å and 1 P at 2.75 Å. One P lies between the sites, with 1 N at 1.74 Å and 3 Ga at 2.28 to 2.33 Å. A 4-fold site of N is empty, 1.70 Å from the Ca and 1.06 Å from the P. Those two atoms are 2.75 Å apart. Of the host's other atoms, these have drawn apart: Ga–N from 1.95 to 2.80 Å.", "relaxation_is_a_rough_one_from_an_extended_curve_in": "r²SCAN", "relaxation_energy_eV": {"HSE06": 0.57, "DD-r²SCAN": 0.58, "HISS": 0.68, "r²SCAN": 0.41}, "phonon_energy_meV": {"HSE06": 28, "DD-r²SCAN": 29, "HISS": 31, "r²SCAN": 25}, "Huang_Rhys_factor": {"HSE06": 17.0, "DD-r²SCAN": 17.0, "HISS": 19.0, "r²SCAN": 13.0}}, {"charge": 1, "net_spin_μB": 0, "structure_in_HSE06": "One Ca lies on a 4-fold site of Ga, with 3 N at 2.21 to 2.24 Å and 1 P at 2.65 Å. One P lies 0.92 Å from a 4-fold site of N, with 1 N at 1.80 Å, 3 Ga at 2.17 to 2.29 Å and 1 Ca at 2.65 Å. Those two atoms are 2.65 Å apart. Of the host's other atoms, these have drawn apart: Ga–N from 1.95 to 2.75 Å.", "relaxation_energy_eV": {"HSE06": 0.77, "DD-r²SCAN": 0.79, "HISS": 0.83, "r²SCAN": 0.6}, "phonon_energy_meV": {"HSE06": 33, "DD-r²SCAN": 34, "HISS": 36, "r²SCAN": 32}, "Huang_Rhys_factor": {"HSE06": 20.0, "DD-r²SCAN": 20.0, "HISS": 20.0, "r²SCAN": 16.0}}], "electron_capture": {"reaction": "Ca_Ga–P_N(+2) + e⁻ → Ca_Ga–P_N(+1)", "centre": "attractive", "energy_released_eV": {"HSE06": 3.16, "DD-r²SCAN": 3.4, "HISS": 3.74, "r²SCAN": 2.73}, "barrier_rests_on_an_extended_curve_in": "HISS and r²SCAN", "Marcus's_barrier_eV": {"HSE06": 2.3, "DD-r²SCAN": "over 2.5", "HISS": "over 2.5", "r²SCAN": 2.44}, "emitted_light_eV": {"HSE06": 2.38, "DD-r²SCAN": 2.61, "HISS": 2.91, "r²SCAN": 2.13}, "its_width_at_0_K_eV": {"HSE06": 0.45, "DD-r²SCAN": 0.45, "HISS": 0.46, "r²SCAN": 0.42}, "doubts_on_the_cross_section": "In HSE06 the capture releases over three times its relaxation energy, where one vibration gives far too little, and other routes usually take over. An attractive centre often captures much faster through its hydrogen-like states.", "direct_multiphonon_cross_section_at_300_K_cm²": {"HSE06": "under 1e-24", "DD-r²SCAN": "under 1e-24", "HISS": "under 1e-24", "r²SCAN": "under 1e-24"}, "in_HSE06": {"coupling_eV_per_u½Å": 0.0058, "coupling_taken_at": "Ca_Ga–P_N(+1)", "Sommerfeld_factor_at_300_K": 15.0}}, "hole_capture": {"reaction": "Ca_Ga–P_N(+1) + h⁺ → Ca_Ga–P_N(+2)", "centre": "repulsive", "energy_released_eV": {"HSE06": 0.06, "DD-r²SCAN": 0.29, "HISS": 0.32, "r²SCAN": -0.36}, "barrier_on_the_curves_eV": {"DD-r²SCAN": 0.05, "HISS": 0.06}, "Marcus's_barrier_eV": {"HSE06": 0.14, "DD-r²SCAN": 0.06, "HISS": 0.06, "r²SCAN": 0.37}, "absorbed_light_that_frees_the_carrier_eV": {"HSE06": 0.83, "DD-r²SCAN": 1.08, "HISS": 1.14, "r²SCAN": 0.24}, "direct_multiphonon_cross_section_at_300_K_cm²": {"HSE06": 1.7e-19, "DD-r²SCAN": 8.3e-18, "HISS": 4.9e-18, "r²SCAN": 1.6e-24}, "its_range_among_the_hybrids_in_decades": 1.7, "in_HSE06": {"coupling_eV_per_u½Å": 0.024, "coupling_taken_at": "Ca_Ga–P_N(+2)", "Sommerfeld_factor_at_300_K": 0.0056, "coefficient_at_300_K_cm³_per_s": 1.7e-12, "cross_section_cm²": {"150 K": 1.9e-21, "450 K": 1.2e-18}, "its_activation_energy_near_300_K_eV": 0.14}}, "agreement_between_methods": {"the_level_lies": {"in the gap's lower half": "HSE06, DD-r²SCAN and HISS", "outside the gap": "r²SCAN"}, "the_lower_barrier_on_the_curves_is": {"the hole's": "HSE06, DD-r²SCAN, HISS and r²SCAN"}, "the_electron's_capture_is": {"inverted": "HSE06, DD-r²SCAN, HISS and r²SCAN"}, "the_hole's_capture_is": {"not inverted": "HSE06, DD-r²SCAN, HISS and r²SCAN"}, "range_of_λ_among_the_hybrids_as_percent_of_its_mean": 12}, "atoms_in_HSE06": {"orbital_that_takes_the_carrier": "By Löwdin's projections at x = 0.5 and one k-point, which can make like atoms differ, it has 35% on P1 (mostly p), 14% on N5 (mostly p), 7% on Ga1 (mostly p) and 6% on N1 (mostly p), and 7% on the half of the atoms that is furthest from the defect.", "bonds_and_near_distances_that_change_most_Å_from_+2_to_+1": ["P1–N5 2.56 → 2.81", "Ga1–P1 2.282 → 2.166", "Ca1–P1 2.753 → 2.648", "Ga4–N5 1.969 → 1.897", "N1–P1 1.740 → 1.804", "Ga1–N1 2.015 → 2.077", "Ga2–P1 2.317 → 2.267"], "columns": "atom | place at x = 0, in Å from the defect's middle | move to x = 1, in Å | moments at x = 0 and 1, in μB | Bader charges likewise", "nearest_atoms": ["Ca1 | -1.26 0.67 0.40 | -0.04 0.02 0.02 | 0.03 0.00 | 1.46 1.45", "P1 | 1.11 -0.53 -0.32 | -0.09 0.14 0.06 | 0.34 0.00 | 0.08 -0.28", "N1 | 2.83 -0.30 -0.21 | -0.01 -0.01 0.01 | 0.06 0.00 | -1.79 -1.75", "N2 | -3.19 -0.25 -0.15 | -0.01 -0.01 -0.01 | 0.01 0.00 | -1.73 -1.74", "N3 | -1.41 2.81 -0.15 | 0.01 0.02 -0.01 | 0.00 0.00 | -1.73 -1.73", "N4 | -1.41 0.76 2.64 | 0.00 0.00 0.02 | 0.00 0.00 | -1.73 -1.73", "Ga1 | 2.02 1.19 0.88 | -0.10 0.04 -0.01 | 0.08 0.00 | 1.51 1.47", "Ga2 | 0.14 -2.34 0.76 | 0.06 0.06 -0.08 | 0.05 0.00 | 1.53 1.51", "Ga3 | 0.21 -0.16 -2.43 | -0.01 0.02 0.04 | 0.01 0.00 | 1.55 1.53", "N5 | 1.75 -3.00 -0.11 | 0.02 -0.09 0.02 | 0.17 0.00 | -1.60 -1.67", "N6 | 1.77 2.73 -0.09 | 0.03 0.07 0.00 | 0.05 0.00 | -1.64 -1.66", "Ga4 | 1.75 -4.85 0.56 | 0.02 -0.02 0.00 | 0.02 0.00 | 1.68 1.69"]}, "curves_in_HSE06": {"columns": "x | Q in u½Å | the cell's energy in eV above its own minimum, of Ca_Ga–P_N(+2) | of Ca_Ga–P_N(+1). Brackets mark a point that the curve leaves out, as one charge's electrons are changing their state there or before it, and a dash one that wasn't obtained.", "points": ["-2.46 | -5.44 | 2.547 | (5.783)", "-1.77 | -3.92 | 1.386 | 4.253", "-1.15 | -2.54 | 0.595 | 2.714", "-0.56 | -1.23 | 0.141 | 1.480", "0.00 | 0.00 | 0.000 | 0.629", "0.25 | 0.55 | 0.028 | 0.358", "0.50 | 1.11 | 0.113 | 0.161", "0.75 | 1.66 | 0.250 | 0.041", "1.00 | 2.21 | 0.426 | 0.000", "1.47 | 3.24 | (0.643) | 0.144", "1.95 | 4.31 | – | 0.605", "2.43 | 5.38 | – | 1.405", "2.94 | 6.50 | – | 2.606"]}, "host_crystal": {"primitive_cell_Å": ["3.1839 0.0000 0.0000", "-1.5920 2.7574 0.0000", "0.0000 0.0000 5.1846"], "supercell_matrix": [[3, -1, 1], [-2, -3, 2], [1, -2, -2]], "nearest_image_Å": 12.6, "means_over_directions_in_r²SCAN": {"optical_permittivity": 5.43, "static_permittivity": 9.95, "mean_longitudinal_optical_phonon_meV": 91}, "masses_of_one_band_and_valley_in_HSE06": {"electron": {"density_of_states": 0.2, "harmonic_mean": 0.2}, "hole": {"density_of_states": 1.4, "harmonic_mean": 0.51}}}, "notes_on_the_results": {"notes_with_values_in_HSE06_unless_they_name_another_method": ["This Ca_Ga–P_N(+2) lies 0.12 eV above the lowest that was found at that charge, and so is metastable. The level between the two charges' lowest states is at 0.18 eV from the valence band's edge.", "In Ca_Ga–P_N(+2), P has left its site.", "Ca_Ga–P_N(+2) is never the lowest charge (a negative U), by at least 0.31 eV: +5 and +1 are equal at 0.49 eV from the valence band's edge.", "In r²SCAN the level lies outside the gap, so one of the two charges would give up its carrier to a band."]}, "run_times": ["HSE06 relaxation and search for lower electronic states in our DFT code, 4 runs (156 atoms): 23 to 31 s each on one H100.", "HSE06 in our DFT code: both charges' relaxations, the points of both curves, and the searches for lower electronic states (156 atoms): 165 s on one H100.", "HSE06 relaxation of the perfect supercell, and band edges in the primitive cell, in our DFT code (156 atoms): 19 s on one H200.", "HSE06 electron–phonon couplings with the band edges in our DFT code (156 atoms): 154 s on one H100.", "DD-r²SCAN in our DFT code: both charges' relaxations, the points of both curves, and the searches for lower electronic states (156 atoms): 240 s on one H100.", "DD-r²SCAN relaxation of the perfect supercell, and band edges in the primitive cell, in our DFT code (156 atoms): 17 s on one H200.", "HISS in our DFT code: both charges' relaxations, the points of both curves, and the searches for lower electronic states (156 atoms): 302 s on one H100.", "HISS relaxation of the perfect supercell, and band edges in the primitive cell, in our DFT code (156 atoms): 28 s on one H200.", "r²SCAN in our DFT code: both charges' relaxations, the points of both curves, and the searches for lower electronic states (156 atoms): 885 s on 32 vCPUs (Intel Xeon 6975P-C).", "r²SCAN relaxation of the perfect supercell, and band edges in the primitive cell, in our DFT code (156 atoms): 12 s on one H200."]}